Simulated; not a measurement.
{"formula": "Na3PS4", "space_group": "P-42_1c", "property": "relaxed structure and ground state", "method": {"name": "PBE+D3", "program": "dft", "in_general": "The crystal is relaxed with density functional theory in a plane-wave PAW code, using PBE+D3, with spin. That is PBE, a GGA functional, with the D3(BJ) correction for dispersion forces. DFT starts from a learned potential's guess (PET-MAD or PET-OMat) where that lies near the starting structure, and from the starting structure too where the guess goes far. A few collinear magnetic orders are tried wherever a moment survives, and the relaxation keeps the starting symmetry unless such an order lowers it. All this is at 0 K, for perfectly ordered crystals, without zero-point energy, spin–orbit coupling or a Hubbard U."}, "structure": {"cell": {"a": 6.832, "c": 6.956}, "sites": [["Na", "2a", 0, 0, 0], ["Na", "4d", 0, 0.5, 0.069], ["P", "2b", 0, 0, 0.5], ["S", "8e", 0.1565, 0.1924, 0.33]], "relaxed_in": "PBE+D3", "starting_structure": "a measured one from the Crystallography Open Database", "before_relaxation": {"space_group": "P-42_1c", "cell": {"a": 6.959, "c": 7.083}, "sites": [["Na", "2a", 0, 0, 0], ["Na", "4d", 0, 0.5, 0.0719], ["P", "2b", 0, 0, 0.5], ["S", "8e", 0.1545, 0.1859, 0.3339]]}}, "values": {"volume_Å3_per_atom": 20.29, "density_g_per_cm3": 2.33, "formation_energy_eV_per_atom": -0.964, "band_gap_eV": 2.12, "least_direct_gap_eV": 2.12, "magnetic_order": "none"}, "measured": ["Measured at 300 K: a = 6.959 Å and c = 7.083 Å (Nishimura et al., Journal of Materials Chemistry A, 2017; COD 7229732). The relaxed volume is 5.3% smaller. In the measured cell, the relaxed fractional coordinates put every atom within 0.06 Å of its measured place."], "notes_on_the_results": {"notes": ["Relaxed Na₃PS₄: space group P-42_1c, 16 atoms in the primitive cell, 20.29 Å³ per atom, 2.33 g/cm³", "Neighbours: Na1 has 8 S (4 at 2.85 and 4 at 3.36 Å) [NaS₈ triangular dodecahedron]. Na2 has 6 S (2 at 2.78, 2 at 2.88 and 2 at 2.98 Å). P has 4 S at 2.07 Å. S has 1 P at 2.07 Å and 5 Na (4 at 2.78 to 2.98 and 1 at 3.36 Å). The shortest Na–Na distance is 3.45 Å and Na–P 3.45 Å.", "Formation energy: −0.964 eV per atom, from bcc Na (space group Im-3m), black P (space group Cmce; measured enthalpies usually start from red P or else from white P, which lies higher) and orthorhombic S₈ (space group Fddd).", "Magnetism: no moments survive from a start with parallel spins.", "Band gap (PBE+D3): 2.12 eV, direct, at Γ."]}, "run_times": {"this_calculation": ["PBE+D3 single point, 2 runs (16 atoms): 8 s (36 k-points, spin-polarised) and 19 s (128 k-points) on 4 vCPUs.", "PBE+D3 relaxation (16 atoms, 36 k-points, 6 steps): 10 s on 4 vCPUs (AMD EPYC).", "PBE+D3 single point with band energies, 2 runs (16 atoms, 36 k-points): 12 s (bands at 3 k-points) and 22 s (bands at 42 k-points) on 4 vCPUs (Intel Xeon).", "s-dftd3, D3 dispersion energies at several volumes (16 atoms): 1 s on 4 vCPUs (AMD EPYC).", "Together these used 4.8 vCPU-minutes."]}}